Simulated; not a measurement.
{"film": "amorphous In–Ga oxide (In:Ga = 1:5)", "defect": "one added O", "series": "Added O atoms in amorphous In–Ga oxide (In:Ga = 1:5), from site to site", "method": "Plane-wave PAW DFT in our DFT code, at the one k-point (¼, ¼, ¼) and at the film's own fixed lattice. r²SCAN found the structures, with the middle of a smooth cutoff at 330 eV in the searches and then at 540 eV. HSE06, DD-PBE0 and HISS are single points at those structures, at 510 eV. DD-PBE0 has 1/ε∞ = 0.298 of exact exchange, by the film's calculated ε∞, and HISS is a double range-separated hybrid. An even number of electrons was relaxed without spin, and then tested for a lower magnetic state in r²SCAN, but in the hybrids only at a peroxide's saddles with a narrow gap. \"HSE06, relaxed\" is no single point, but has each structure converged again in HSE06. At each charge DFT relaxed starting structures about the site. Where a first round of those gave a form of the wanted sort, with an even number of electrons, a learned potential proposed more. The lowest form of that sort was taken, which needn't be the lowest in the cell. Where hops were searched, it then settled, step by step, into any lower minimum that it reaches with its charge kept, either over less than 0.2 eV or, if that minimum is no hop away, by a way no higher than its lowest hop. The film wasn't annealed about it. At −2 the added O is an oxide ion like the rest, and is taken to be the one that is left over when all O are matched to the perfect film's sites by the least movement. At 0 two O are bonded, as a peroxide. The first starts lay within about 3.5 Å of the chosen O, and were followed wherever they relaxed to. The charge −1, which has one hole within 4.2 Å of the added O, was searched from their forms. A single hole counts as trapped if two atoms have at least 0.45 of its spin in r²SCAN, by Hirshfeld's moments. r²SCAN tends to spread a hole, and to distort the film too little about it. It may find none where a hybrid would, and the hybrids' single points may bind one too weakly. That, or a missed form, would make the correlation energy U too low. So a hole was also relaxed in HSE06 directly, with the metals pushed back from one O near the defect, and the spin set there. It began from r²SCAN's lowest minimum, or from the form with no hole, and r²SCAN's starts may include its result. In \"HSE06, relaxed\", levels and comparisons between sites take the lower of the two forms, unless that hole went over 4.2 Å away. Where it's over 0.1 eV the lower, those comparisons leave out the other methods' values that involve this charge, as a film's means always do. They leave out those values in every method where HSE06's hole didn't stay at the defect, and r²SCAN's lies over 0.2 eV above one that spread or went elsewhere. A formation energy has the Fermi level at the same method's conduction edge, counts O from ½O₂ at rest, and has Kumagai and Oba's correction for a charge's images. A level (q/q′) is the Fermi level at which those charges' lowest forms tie. Unless they say otherwise, levels are counted from the same method's conduction edge in the perfect cell, with its atoms at rest, so a positive one is in the band. The valence edge is that cell's highest filled level, and a level under it means that the holes would rather be in the band. Two charges' forms may lie at different places, and what is calculated from both then includes the energy of that move. The edges are from a 2×2×2 mesh through Γ. Electrons that spread over more than a quarter of the atoms are the band's, and give no value. Atoms' charges and spins, lengths and harmonic wavenumbers are r²SCAN's, the last with all but the defect's own atoms held. A free energy adds the ideal gases, those atoms' modes and an O₂'s spin states, less the chosen O's three modes for each O of the film that those atoms include or replace, and no other change in the film's vibrations or edges. To see whether the glass itself had relaxed, each of r²SCAN's forms was undone and relaxed, which can miss a gain. A form one hop away wasn't, and may include one. It's the end of a hop that was recorded, and others may end lower. In, Ga and Zn count as bonded to O, F or N within 2.65, 2.35 and 2.5 Å, and to Cl within 0.35 more. Two anions are bonded within 2.1 Å, or 2.3 with Cl. A metal's count of O leaves out an added O₂. Its bond to O is broken or made if it passes that length by 0.15 Å on both sides. Coordinates are in Å from the middle of the defect's anions, or from the O that has most of a lone hole, as are a form's distances to the chosen site and to other forms. The film's change leaves out any atom that is added or taken out, with its bonds.", "film's_making": "The film is modelled by 8 cubic, periodic and stoichiometric cells of 180 atoms, with no surface and no hydrogen of their own. A learned potential cooled each from a melt, at 10 K/ps from 1,900 to 700 K, at no pressure. r²SCAN relaxed the cells to zero pressure, though a cube keeps a shear stress of about 1 GPa, and aged them: it put a vacancy (neutral, and +2) or a proton at each O, or a hydride beside each metal atom, relaxed, undid that and relaxed again, and kept any form that was over 0.04 eV lower with no O–O or metal–metal bond. A wider search can still find lower ones. A sputtered or ALD film isn't made so, and its structure may differ.", "known_errors": "At 30 sites of ten such defects in three compositions, r²SCAN's search was repeated with up to twice the starts and other random shakes. Of their 55 forms, 51 kept their energy within 0.05 eV. The other four differed by 0.3 to 0.5 eV (20 to 35% of r²SCAN's mean gap), two each way, so a search can miss a lower form. In cells four times as large, relaxed again in r²SCAN at the lower cutoff and with no new search, 55 formation energies moved by 0.13 eV, and 39 levels by 0.12 (root mean squares; both about 9% of that gap). Those of charged added O, of two holes and of two trapped electrons moved by up to 0.5. At the same structures, 16 r²SCAN levels differed in VASP by 0.04 eV, and 47 formation energies by 0.08 (root mean squares; 3 and 6% of that gap). From each method's conduction edge, 27 two-electron levels of added O, and of N, F or Cl in an O's place, lay on average 0.60 eV higher in r²SCAN than in the RPA with G₀W₀'s edge, and 0.42 higher in HSE06 (20 and 14% of G₀W₀'s gap). DD-PBE0's and HISS's differed from the RPA's by 2 and 4% of it (root mean squares).", "lab_check": "No energy or level of this defect in an amorphous film was compared with a measurement, so those and their trends with composition are unchecked. We found no sound measured energy of a peroxide of In, Ga or Zn. In crystals, the enthalpies of making Li₂O₂, SrO₂ and BaO₂ from their metals' oxides and O₂ were compared with measured ones, at 298 K and with r²SCAN's harmonic modes. HSE06's were too high by 0.29 eV for each added O (a root mean square; 49% of their size), which misses our bar of 0.2 eV, DD-PBE0's by 49%, HISS's by 41% and r²SCAN's by 27%. HSE06's changes between metals were off by 17% of the measured changes, within our bar of 50%. HSE06's gap of amorphous InGaZnO₄ is 21% under measured ones, and DD-PBE0's and HISS's are 8 to 9% over.", "cell": {"atoms": "In12 Ga60 O108", "side_Å": 13.06, "film's_density_g/cm³": 5.5}, "site": "cell 4, site 73, an O that was chosen at random, apart from its cell's others", "cell's_gap_eV": {"r²SCAN": 2.01, "HSE06": 3.14, "DD-PBE0": 4.34, "HISS": 4.18, "HSE06, relaxed": 3.17}, "calculated_static_permittivity_in_the_correction": 11.8, "charges": [{"charge": "0", "starting_structures": "45", "it_is": "a peroxide ion", "bonds": ["O–O at 1.483 Å"], "its_anions": [{"atom": "O", "its_metals_(and_how_many_O_each_has)": "Ga at 2.00 Å (5 O)", "Bader_charge_e": -0.71}, {"atom": "O", "its_metals_(and_how_many_O_each_has)": "Ga at 1.95 Å (5 O), In at 2.33 Å (5 O)", "Bader_charge_e": -0.74}], "from_the_chosen_site_Å": 2.6, "film's_change": {"furthest_move": "O by 1.16 Å", "move_over_0.5_Å": "2 O and 3 Ga", "bonds_broken": "4 Ga–O", "bonds_made": "3 Ga–O"}, "atoms_within_3.5_Å_xyz": "O -0.35 0.47 -0.46; O 0.35 -0.47 0.46; Ga 1.13 0.78 1.73; Ga 0.99 1.79 -1.14; Ga -2.24 -0.87 -0.90; O -0.90 -2.09 -1.36; O -0.47 1.69 2.01; O 2.13 1.57 0.41; In 1.10 -2.43 -0.57; O -2.64 -0.40 0.87; Ga -2.20 1.24 1.61; O 2.24 0.66 -2.01; Ga 3.34 0.30 -0.32; O 2.99 -1.55 -0.17; O -0.27 2.41 -2.36; O 1.90 -0.50 2.78; O -2.63 0.37 -2.17", "its_own_atoms'_wavenumbers_cm⁻¹": [870, 525, 412, 325, 275, 240], "highest_filled_Kohn–Sham_level,_where_it's_over_the_valence_edge_and_lies_at_the_defect,_from_the_conduction_edge_eV": {"r²SCAN": -1.66, "HSE06": -2.84, "DD-PBE0": -4.06, "HISS": -3.91, "HSE06, relaxed": -2.81}, "formation_energy_eV": {"r²SCAN": 0.61, "HSE06": 0.76, "DD-PBE0": 0.74, "HISS": 0.66, "HSE06, relaxed": 0.75}, "to_add_for_a_free_energy_eV": {"against": "0.2 bar of O₂"}}, {"charge": "−1", "starting_structures": "10, of which 8 trapped their charge on other atoms", "its_anions": [{"atom": "O", "its_metals_(and_how_many_O_each_has)": "Ga at 1.87 Å (4 O), Ga at 1.94 Å (5 O), Ga at 2.00 Å (5 O)", "Bader_charge_e": -1.32}], "atoms_with_at_least_0.1_of_the_hole's_spin": [{"atom": "O", "its_metals_(and_how_many_O_each_has)": "Ga at 1.89 Å (5 O), Ga at 1.94 Å (5 O)", "Bader_charge_e": -0.93, "spin": 0.61, "is_the_defect's_own_atom": false}, {"atom": "O", "its_metals_(and_how_many_O_each_has)": "Ga at 1.87 Å (4 O), Ga at 1.95 Å (5 O), In at 2.27 Å (6 O)", "Bader_charge_e": -1.19, "spin": 0.24, "from_the_first_Å": 2.45, "is_the_defect's_own_atom": false}], "from_the_chosen_site_Å": 3.97, "film's_change": {"furthest_move": "O by 1.27 Å", "move_over_0.5_Å": "4 O and 3 Ga", "bonds_broken": "1 In–O and 4 Ga–O", "bonds_made": "1 In–O and 2 Ga–O"}, "atoms_within_3.5_Å_xyz": "O 0.00 0.00 0.00; Ga -0.10 0.73 1.72; Ga -0.69 1.63 -0.80; Ga -1.08 -1.68 -0.05; O -1.34 1.93 1.06; O 0.10 -2.29 1.33; O -0.04 -2.31 -1.50; O -2.68 -0.66 0.10; O 0.79 2.77 -0.62; O -0.78 1.24 -2.62; Ga 1.55 -1.43 -2.17; O 2.14 0.37 -2.16; O -0.95 -0.28 2.96; Ga 1.92 -2.21 1.11; O 1.34 1.78 2.25; O 2.51 -1.91 -0.57; Ga -2.99 1.19 0.68; Ga 2.10 2.45 0.65; O -2.65 1.94 -1.09", "formation_energy_eV": {"r²SCAN": -0.74, "HSE06": -0.61, "DD-PBE0": -1.15, "HISS": -1.16, "HSE06, relaxed": -0.67}, "of_which_the_images'_correction_in_r²SCAN_eV": 0.11, "the_hole_as_it_relaxed_in_HSE06_directly,_with_that_method's_lengths_and_spins": {"its_anions": [{"atom": "O", "its_metals_(and_how_many_O_each_has)": "Ga at 1.86 Å (4 O), Ga at 1.91 Å (5 O), Ga at 2.03 Å (5 O)"}], "atoms_with_at_least_0.1_of_the_hole's_spin": [{"atom": "O", "its_metals_(and_how_many_O_each_has)": "Ga at 1.88 Å (4 O), Ga at 1.93 Å (5 O), Ga at 2.22 Å (5 O)", "spin": 0.5, "is_the_defect's_own_atom": false}, {"atom": "O", "its_metals_(and_how_many_O_each_has)": "Ga at 1.86 Å (4 O), Ga at 1.91 Å (5 O), Ga at 2.03 Å (5 O)", "from_the_first_Å": 2.22, "is_the_defect's_own_atom": true}], "from_the_chosen_site_Å": 5.48, "from_the_other_charges'_forms_Å": {"0": 5.7, "−2": 2.4}, "film's_change": {"furthest_move": "O by 1.13 Å", "move_over_0.5_Å": "3 O and 2 Ga", "bonds_broken": "1 In–O and 4 Ga–O", "bonds_made": "1 In–O and 1 Ga–O"}}}, {"charge": "−2", "starting_structures": "39", "it_is": "an oxide ion", "its_anions": [{"atom": "O", "its_metals_(and_how_many_O_each_has)": "Ga at 1.86 Å (4 O), Ga at 1.92 Å (5 O), Ga at 2.02 Å (5 O)", "Bader_charge_e": -1.32}], "from_the_chosen_site_Å": 3.99, "film's_change": {"furthest_move": "O by 1.27 Å", "move_over_0.5_Å": "3 O and 2 Ga", "bonds_broken": "1 In–O and 3 Ga–O", "bonds_made": "1 In–O and 1 Ga–O"}, "atoms_within_3.5_Å_xyz": "O 0.00 0.00 0.00; Ga -0.15 0.73 1.70; Ga -0.70 1.58 -0.85; Ga -1.06 -1.71 -0.17; O -1.38 1.92 1.02; O 0.07 -2.32 1.27; O -0.21 -2.03 -1.78; O -2.69 -0.70 0.06; O 0.75 2.76 -0.64; Ga 1.53 -1.40 -2.15; O -0.78 1.16 -2.66; O 2.10 0.39 -2.17; Ga 1.89 -2.22 1.10; O -0.98 -0.28 2.95; O 1.30 1.77 2.22; O 2.51 -1.90 -0.57; Ga 2.07 2.43 0.62; Ga -3.01 1.13 0.64; O -2.67 1.87 -1.14", "its_own_atoms'_wavenumbers_cm⁻¹": [606, 518, 355], "formation_energy_eV": {"r²SCAN": -2.57, "HSE06": -2.83, "DD-PBE0": -3.86, "HISS": -3.8, "HSE06, relaxed": -2.88}, "of_which_the_images'_correction_in_r²SCAN_eV": 0.4, "to_add_for_a_free_energy_eV": {"against": "0.2 bar of O₂", "100 °C": 0.4}}], "between_the_charges'_forms_in_r²SCAN_Å": {"0 and −1": 3.4, "0 and −2": 3.4, "−1 and −2": 0.1}, "levels_from_the_conduction_edge_eV": {"(0/−2)": {"r²SCAN": -1.59, "HSE06": -1.79, "DD-PBE0": -2.3, "HISS": -2.23, "HSE06, relaxed": -1.82}, "(0/−1)": {"r²SCAN": -1.35, "HSE06": -1.37, "DD-PBE0": -1.89, "HISS": -1.82, "HSE06, relaxed": -1.42}, "(−1/−2)": {"r²SCAN": -1.83, "HSE06": -2.22, "DD-PBE0": -2.72, "HISS": -2.64, "HSE06, relaxed": -2.22}}, "those_levels_over_the_valence_edge_eV": {"(0/−2)": {"r²SCAN": 0.43, "HSE06": 1.35, "DD-PBE0": 2.04, "HISS": 1.95, "HSE06, relaxed": 1.35}, "(0/−1)": {"r²SCAN": 0.67, "HSE06": 1.77, "DD-PBE0": 2.45, "HISS": 2.36, "HSE06, relaxed": 1.75}, "(−1/−2)": {"r²SCAN": 0.19, "HSE06": 0.93, "DD-PBE0": 1.62, "HISS": 1.53, "HSE06, relaxed": 0.95}}, "correlation_energy_U,_the_second_electron's_level_less_the_first's_eV": {"r²SCAN": -0.48, "HSE06": -0.84, "DD-PBE0": -0.83, "HISS": -0.82, "HSE06, relaxed": -0.8}, "stablest_of_these_charges_at_the_conduction_edge,_before_any_hop": {"r²SCAN": "−2", "HSE06": "−2", "DD-PBE0": "−2", "HISS": "−2", "HSE06, relaxed": "−2"}, "those_methods_agree_on_it": true, "notes": ["At charge 0, this is the form into which it settled while its hops were searched, 0.32 eV under the first search's lowest in r²SCAN.", "At charge 0, the film doesn't go back once the defect is undone, but in r²SCAN stays 0.53 eV over where it began.", "At charge −1, r²SCAN's search also reached a form that is 0.38 eV lower, but isn't counted, as it traps its charge on other atoms."], "note_on_the_runs": "A run of rough relaxations has up to four, with the time of all and the steps of the longest.", "run_times": ["rough r²SCAN relaxations of a search, in our DFT code, 39 runs (180 to 181 atoms): 120 to 1,649 s each on 4 vCPUs (AMD EPYC, AMD EPYC 9755, Intel Xeon).", "relaxations with a learned potential, and not DFT, 2 runs (181 atoms): 5 to 8 s each on one shared H100.", "r²SCAN relaxation and single point, in our DFT code, 8 runs (180 to 181 atoms): 179 to 763 s each on 8 vCPUs (AMD EPYC, AMD EPYC 9755, Intel Xeon).", "single points in HSE06, DD-PBE0, HISS, with the search for lower states, in our DFT code, 4 runs (181 atoms): 51 to 106 s each on one H100.", "HSE06 relaxation and single point, in our DFT code, 5 runs (181 atoms): 24 to 68 s each on one H100.", "r²SCAN force constants by finite differences, in our DFT code, 4 runs (180 to 181 atoms): 563 to 854 s each on 8 vCPUs (AMD EPYC 9755, Intel Xeon).", "the molecule O₂ in each method, in our DFT code (2 atoms): 52 s on one H200.", "rough r²SCAN relaxations of a search, in our DFT code (180 atoms): 13 s on one H200.", "r²SCAN relaxation and single point, in our DFT code (180 atoms): 11 s on one H200.", "single points in HSE06, DD-PBE0, HISS, with the search for lower states, in our DFT code (180 atoms): 37 s on one H200.", "HSE06 relaxation and single point, in our DFT code (180 atoms): 20 s on one H200.", "single points in r²SCAN, HSE06, DD-PBE0, HISS, with the search for lower states, in our DFT code (180 atoms): 137 s on one H200.", "single points in HSE06, with the search for lower states, in our DFT code (180 atoms): 36 s on one H200."]}